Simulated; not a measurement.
{"formula": "Cs4VPo4", "space_group": "P4_2/nmc", "property": "magnetic ground state among collinear orders", "method": {"name": "r²SCAN+rVV10", "program": "dft", "known_error": "On insulators without a U in our tests, it told rightly whether a magnet has a net moment or is an antiferromagnet in 124 of 135, missed measured ordered moments by 0.4 μB on average, and gave an order to 9 of 22 that really have none."}, "notes": ["The moments are spins alone, and a site's is that within a sphere whose radius is about 0.4 of its atom's shortest bond.", "The values with spin–orbit coupling rest on a further run, with no atom moved and the spins started along c. All the others leave it out.", "Nearly all the compounds of Po from which the hull is built are copies of like elements' compounds, so a missing competing phase is likelier than usual.", "The ground state's band edges weren't searched for again with spin–orbit coupling, so its gap with that may be too wide. The ground state's two gaps alone don't show whether spin–orbit coupling has inverted the bands.", "Without spin–orbit coupling, the gap in r²SCAN+rVV10 of a compound of Pb, Bi or Po can be far wider than the real one, as it is in PbTe and Bi₂Te₃.", "With spin–orbit coupling a gap in r²SCAN+rVV10 is usually too narrow, unless the bands are inverted, so it needn't be nearer the real one than the gap without."], "caution": "Some of these results are doubtful; see the notes after them.", "values": {"magnetic_order": "antiferromagnetic", "kind_of_order_is_decided_in_this_method": false, "net_moment_μB_per_formula_unit": 0.0, "site_moments_μB": {"V": [1.39, -1.39], "Po": [0.05, -0.05]}, "with_spin_orbit": {"sizes_of_spin_moments_μB": {"V": 1.58}}, "without_it_on_the_same_k_points": {"sizes_of_spin_moments_μB": {"V": 1.39}}, "list_of_orders": [{"order": "the ground state's order (spins opposed in all of the V–V pairs at 7.98 Å and half at 8.58 Å)", "energy_meV_per_magnetic_atom": -0.4}, {"order": "spins opposed in none of the V–V pairs at 7.98 Å and half at 8.58 Å", "energy_meV_per_magnetic_atom": -0.2}, {"order": "parallel spins", "energy_meV_per_magnetic_atom": 0}, {"order": "spins opposed in none of the V–V pairs at 7.98 Å and all at 8.58 Å", "energy_meV_per_magnetic_atom": 0.0}]}, "structure": {"origin_choice": 2, "cell": {"a": 10.747, "c": 7.978}, "sites": [["Cs", "8g", 0.25, 0.0272, 0.5872], ["V", "2a", 0.75, 0.25, 0.75], ["Po", "8g", 0.25, 0.5409, 0.0719]], "relaxed_in": "r²SCAN+rVV10", "starting_structure": "a guess, made by putting other elements into another crystal's structure, with its cell estimated from like compounds, by learned potentials and a fit to DFT's volumes"}, "ground_state": {"method": "r²SCAN+rVV10", "program": "dft", "energy_above_hull_meV_per_atom": 38}, "notes_on_the_results": {"notes": ["By their coarse meshes of k-points, the list's energies can be several meV off.", "The magnetic order is undecided, since the lowest states are too close to rank with confidence. One of them has a net moment of 1.0 μB per formula unit, and the values are for another. Spins are opposed in all of the V–V pairs at 7.98 Å and in half at 8.58 Å. The spins form (001) layers 4.0 Å apart, two up and two down. With its spins parallel, the net moment is 1.00 μB per formula unit, which counts the spin outside the spheres too. The spins lie 8.0 Å or more apart and hardly couple, so they would be paramagnetic at all but the lowest temperatures.", "This is the lowest state found from five collinear starts. The list's distances and energies, per V, are from rougher runs with fewer k-points, on the structure relaxed from parallel spins. With the full k-points, and relaxed only where that promised a gain, this state lies 0.3 meV per V below parallel spins. Relaxing this order promised next to no gain, so its structure is the one to which the parallel start relaxed. The gap depends on the order: in r²SCAN+rVV10 and on the same k-points, another state, with a net moment of 1.0 μB per formula unit, has a gap that is 0.09 eV narrower. The list leaves out the state without moments, which lies at +595."]}}